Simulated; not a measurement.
{"formula": "NaTl2AsF6", "space_group": "Fm-3m", "property": "relaxed structure and formation energy", "method": {"name": "r²SCAN", "program": "our DFT code", "known_error": "On oxides and halides in our tests, it missed measured formation enthalpies by 0.07 eV per atom and volumes by 1% on average. Its competing phases and elements may have used any of our builds. Put on one zero, their energies agreed within 0.13 meV per atom in nine of ten, but about one magnetic run in fifty ended in another state."}, "notes": ["The values with spin–orbit coupling rest on a further run, with no atom moved. All the others leave it out. In our tests on six compounds, our DFT code and VASP differed by 0.01 eV per atom on average in the coupling's effect on the formation energy.", "The hull is built from a list of measured and predicted phases of these elements, in the same method. Most of those were relaxed by a learned potential and then loosely by DFT, which in a few left the potential's cell as it was.", "Without spin–orbit coupling, which lowers free atoms of Tl, Pb, Bi and Po, the cohesive energy is too high.", "The formation energy is relative to bcc Na, hcp Tl, black As (not its usual form) and F₂ molecules.", "Our list of phases has no other structure of this formula, so none was compared.", "Without spin–orbit coupling, the gap in r²SCAN of a halide of Tl or Pb is typically about 10% too narrow.", "With spin–orbit coupling a gap in r²SCAN is usually too narrow, so it needn't be nearer the real one than the gap without."], "structure": {"cell": {"a": 8.632}, "sites": [["Na", "4a", 0, 0, 0], ["Tl", "8c", 0.25, 0.25, 0.25], ["As", "4b", 0.5, 0.5, 0.5], ["F", "24e", 0.2617, 0, 0]], "relaxed_in": "r²SCAN", "before_relaxation": {"source": "a calculated one from the Open Quantum Materials Database", "space_group": "R-3", "cell": {"a": 6.035, "c": 14.578}, "sites": [["Na", "3a", 0, 0, 0], ["Tl", "6c", 0, 0, 0.2499], ["As", "3b", 0, 0, 0.5], ["F", "18f", 0.0141, 0.4752, 0.2477]]}}, "values": {"formation_energy_eV_per_atom": -2.216, "energy_above_hull_meV_per_atom": 53, "cohesive_energy_eV_per_atom": 3.55, "band_gap_eV": 4.02, "gap_is_direct": false, "least_direct_gap_eV": 4.03, "density_g_per_cm3": 6.41, "volume_Å3_per_atom": 16.08, "magnetic_order": "none", "formation_energy_with_spin_orbit_eV_per_atom": -2.175, "band_gap_with_spin_orbit_eV": 3.74, "least_direct_gap_with_spin_orbit_eV": 3.78, "dimensions_of_bonding": 3, "is_polar": false, "nearest_neighbours_Å": {"As–F": 2.06, "Na–F": 2.26, "Tl–F": 3.05}, "neighbours": {"Na": "6 F at 2.26 Å [NaF₆ octahedron]", "Tl": "12 F at 3.05 Å [TlF₁₂ cuboctahedron]", "As": "6 F at 2.06 Å [AsF₆ octahedron]", "F": "1 As at 2.06 Å, 1 Na at 2.26 Å and 4 Tl at 3.05 Å"}, "shortest_distances_of_other_pairs_Å": {"Na–Tl": 3.74}, "lowest_mixture_of_other_formulas": [{"formula": "TlAsF4", "space_group": "P2_1/c", "share_of_atoms": 0.6, "formation_energy_eV_per_atom": -2.171, "structure_is_by_analogy": true}, {"formula": "NaF", "space_group": "Fm-3m", "share_of_atoms": 0.2, "formation_energy_eV_per_atom": -2.951, "structure_is_from": "the Materials Project"}, {"formula": "TlF", "space_group": "Pbcm", "share_of_atoms": 0.2, "formation_energy_eV_per_atom": -1.882, "structure_is_from": "the Materials Project"}], "energy_above_that_mixture_meV_per_atom": 53}, "notes_on_the_results": {"notes": ["DFT reaches this structure both by itself and after a learned potential has taken the relaxation's first steps. No distortion of lower symmetry was looked for, except any that an order of spins or orbitals brings, so the crystal may be unstable against one.", "The crystal's relaxation began in space group R-3 with 10 atoms in the primitive cell, and ended within 0.03 Å of the higher symmetry of space group Fm-3m.", "Through its 6 F, Na shares faces with 8 Tl, and corners with 6 As. Through its 12 F, Tl shares faces with 4 Na, 6 Tl and 4 As, and corners with 12 Tl. Through its 6 F, As shares faces with 8 Tl, and corners with 6 Na.", "No moments survive from a start with parallel spins.", "The band gap is indirect, from a point near k = (1, 0.48, 0) to X. The least direct gap lies at a point near k = (1, 0.48, 0). Here k is in the reciprocal axes of the conventional cell."]}, "run_times": {"relaxation_and_ground_state": ["The learned potential PET-MAD, first guess at the structure, which DFT may not use (10 atoms): 10 s on 4 vCPUs (AMD EPYC).", "Our DFT code, r²SCAN single point, 3 runs (10 atoms): from 3 s (50 k-points) to 5 s (4×4×4 k-mesh, spin-polarised) on 4 vCPUs (AMD EPYC), summing to 12 s.", "Our DFT code, r²SCAN relaxation, 3 runs (10 atoms): from 5 s (50 k-points, 5 steps) to 9 s (50 k-points, 3 steps) on 4 vCPUs (AMD EPYC), summing to 21 s.", "Our DFT code, r²SCAN relaxation (10 atoms, 6×6×6 k-mesh, 2 steps): 5 s on 16 vCPUs (Intel Xeon).", "Our DFT code, r²SCAN single point with band energies, 3 runs (10 atoms, 4×4×4 k-mesh): from 6 s (bands at 67 k-points) to 9 s (bands at 81 k-points) on 4 vCPUs, summing to 22 s.", "Our DFT code, r²SCAN+SOC single point with band energies, 2 runs (10 atoms, 50 k-points): 6 s (bands at 11 k-points) and 9 s (with a search for the band edges over many further k-points) on 16 vCPUs (Intel Xeon).", "Together these used 9.7 vCPU-minutes."]}}